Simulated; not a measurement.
{"formula": "PtSb2", "space_group": "Pa-3", "property": "the band gap in LAK, TASK, mTASK or HLE17, semilocal stand-ins for a hybrid", "method": {"name": "a meta-GGA made for gaps, starting from the crystal as relaxed in r²SCAN", "program": "VASP 6.6.1", "settings": {"functional": "mTASK"}, "run_in": "mTASK", "in_general": "Each meta-GGA is self-consistent on the ground state's structure and magnetic order, without spin–orbit coupling. In our tests against measured gaps, mean errors for s–p semiconductors and wide-gap insulators were: TASK +0.1 and −0.5 eV, mTASK +0.4 and +0.5, LAK −0.2 and −2.4, HLE17 −0.3 and −1.7, and r²SCAN −0.6 and −2.5. All were low for oxides with empty d shells, and TASK averaged −0.7 in oxides and fluorides. VASP gives the levels, and our own scripts find the band edges. Any check in GPAW calls Libxc through a wrapper of our own for LAK and HLE17, and makes some of its PAW files afresh."}, "structure": {"cell": {"a": 6.504}, "sites": [["Pt", "4a", 0, 0, 0], ["Sb", "8c", 0.3754, 0.3754, 0.3754]], "relaxed_in": "r²SCAN", "starting_structure": "a measured one from the Crystallography Open Database"}, "values": {"band_gap_in_mTASK_in_eV": 0, "excess_of_the_least_direct_gap_over_the_band_gap_in_mTASK_in_eV": null}, "notes_on_the_results": {"notes": ["Band gap in mTASK, by VASP, on the structure that r²SCAN gave: none, as the valence and conduction bands overlap, by at least 0.03 eV. The valence bands' top is at a point near k = (0.23, 0, 0), and the conduction bands' bottom at R. Here k is in the reciprocal axes of the conventional cell.", "Band gap in r²SCAN itself, by our DFT code in the ground state: none, or under 0.05 eV, as the valence and conduction bands touch or nearly do. The valence bands' top is at a point near k = (0.23, 0, 0), and the conduction bands' bottom at R."]}, "run_times": {"this_calculation": ["VASP, mTASK ground state and band-edge search (12 atoms, 5×5×5 k-mesh): 9.4 min on 16 vCPUs (AMD EPYC)."]}}